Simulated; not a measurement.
{"formula": "Ba2CdSbP", "space_group": "P2_1/m", "property": "relaxed structure and formation energy", "method": {"name": "r²SCAN+rVV10", "program": "dft"}, "notes": ["A learned potential took the relaxation's first steps, and DFT finished it. No distortion of lower symmetry was looked for, except any that an order of spins or orbitals brings, so the crystal may be unstable against one.", "The values with spin–orbit coupling rest on a further run, with no atom moved. All the others leave it out.", "The hull is built from a list of measured and predicted phases of these elements, in the same method. Most of those were relaxed by a learned potential and then loosely by DFT, which in a few left the potential's cell as it was.", "A label such as Ba1 counts that element's sites, in the structure's order.", "Our list of phases has no other structure of this formula, so none was compared.", "Without spin–orbit coupling, a narrow gap in r²SCAN+rVV10 of a compound of Sb, Te, Hg or Tl can be too wide as well as too narrow."], "structure": {"cell": {"a": 8.009, "b": 4.708, "c": 9.767, "beta": 105.83}, "sites": [["Ba", "2e", 0.1748, 0.25, 0.3928], ["Ba", "2e", 0.2285, 0.25, 0.9689], ["Cd", "2e", 0.5189, 0.25, 0.7285], ["Sb", "2e", 0.6855, 0.25, 0.306], ["P", "2e", 0.8377, 0.25, 0.8261]], "relaxed_in": "r²SCAN+rVV10", "before_relaxation": {"source": "a calculated one from the Alexandria database", "space_group": "P2_1/m", "cell": {"a": 8.159, "b": 4.733, "c": 9.973, "beta": 106.62}, "sites": [["Ba", "2e", 0.1768, 0.25, 0.3911], ["Ba", "2e", 0.2235, 0.25, 0.9684], ["Cd", "2e", 0.5145, 0.25, 0.7326], ["Sb", "2e", 0.6929, 0.25, 0.3054], ["P", "2e", 0.8337, 0.25, 0.8261]]}}, "values": {"formation_energy_eV_per_atom": -1.056, "energy_above_hull_meV_per_atom": 26, "cohesive_energy_eV_per_atom": 3.48, "band_gap_eV": 0.73, "gap_is_direct": false, "least_direct_gap_eV": 0.8, "density_g_per_cm3": 5.06, "volume_Å3_per_atom": 35.43, "magnetic_order": "none", "formation_energy_with_spin_orbit_eV_per_atom": -1.057, "band_gap_with_spin_orbit_eV": 0.69, "least_direct_gap_with_spin_orbit_eV": 0.77, "dimensions_of_bonding": 3, "is_polar": false, "nearest_neighbours_Å": {"Cd–P": 2.47, "Cd–Sb": 2.83, "Ba–P": 3.06}, "neighbours": {"Ba1": "2 P at 3.16 Å (96° apart), 1 Cd at 3.66 Å and 3 Sb (2 at 3.70 and 1 at 3.78 Å) [1 more Sb at 4.40 Å]", "Ba2": "3 P (1 at 3.06 and 2 at 3.23 Å), 1 Cd at 3.73 Å and 2 Sb at 3.77 Å [1 more Sb at 4.20 Å]", "Cd": "1 P at 2.47 Å and 2 Sb at 2.83 Å", "Sb": "2 Cd at 2.83 Å (112° apart) and 5 Ba (2 at 3.70, 2 at 3.77 and 1 at 3.78 Å) [1 more Ba at 4.20 Å]", "P": "1 Cd at 2.47 Å and 5 Ba (1 at 3.06, 2 at 3.16 and 2 at 3.23 Å) [PCdBa₅ octahedron, angles 84 to 98°]"}, "lowest_mixture_of_other_formulas": [{"formula": "Ba2CdP2", "space_group": "Cmc2_1", "share_of_atoms": 0.5, "formation_energy_eV_per_atom": -1.088, "structure_is_by_analogy": true}, {"formula": "Ba2CdSb2", "space_group": "Cmc2_1", "share_of_atoms": 0.5, "formation_energy_eV_per_atom": -1.075, "structure_is_by_analogy": true}], "energy_above_that_mixture_meV_per_atom": 26}, "notes_on_the_results": {"notes": ["Through its 2 P, Ba1 shares an edge with 1 Ba, and corners with 6 Ba (Ba–P–Ba 96 to 169°). Through its 3 P, Ba2 shares edges with 3 Ba, and corners with 6 Ba (Ba–P–Ba 94 to 169°). That count leaves out Cd and Sb.", "The formation energy is relative to bcc Ba, hcp Cd, rhombohedral Sb and black P (measured enthalpies usually start from red P or else from white P, which lies higher).", "No moments survive from a start with parallel spins.", "The band gap is indirect, from Γ to a point near k = (0.27, 0.5, −0.18). The least direct gap lies at Γ. Here k is in the reciprocal axes of the conventional cell."], "on_the_method": {"known_error": "On compounds with a large volume per atom in our tests, it missed measured formation enthalpies by 0.06 eV per atom and volumes by 1.7% on average. Its competing phases and elements may have used any of our builds. Put on one zero, their energies agreed within 0.13 meV per atom in nine of ten, but about one magnetic run in fifty ended in another state."}}, "run_times": {"relaxation_and_ground_state": ["The learned potential PET-MAD, first guess at the structure, which DFT may not use (10 atoms): 14 s on 4 vCPUs (AMD EPYC).", "r²SCAN+rVV10 single point, 2 runs (10 atoms): 12 s (36 k-points) and 20 s (32 k-points, spin-polarised) on 4 vCPUs (Intel Xeon).", "r²SCAN+rVV10 single point (10 atoms, 128 k-points): 14 s on 16 vCPUs (Intel Xeon).", "r²SCAN+rVV10 relaxation, 2 runs (10 atoms): 10 s (120 k-points, 2 steps) and 14 s (48 k-points, 7 steps) on 16 vCPUs (Intel Xeon).", "r²SCAN+rVV10 single point with band energies, 2 runs (10 atoms, 72 k-points): 11 s (bands at 120 k-points) and 17 s (bands at 15 k-points) on 16 vCPUs (Intel Xeon).", "r²SCAN+rVV10 single point with band energies (10 atoms, 72 k-points, bands at 10 k-points): 15 s on 4 vCPUs (Intel Xeon).", "r²SCAN+rVV10+SOC single point with band energies (10 atoms, 36 k-points, bands at 14 k-points): 15 s on 16 vCPUs (Intel Xeon).", "Together these used 26 vCPU-minutes."]}}